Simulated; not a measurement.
{"formula": "YPb2", "space_group": "Cmcm", "property": "electric field gradients and quadrupole couplings", "method": {"name": "r²SCAN", "program": "dft", "known_error": "In our tests on 74 crystals, 83 quadrupole couplings of various elements lay typically 10% from the measured ones, and within 25% four times in five, though small ones can be far off."}, "notes": ["The gradients are for atoms at rest. Vzz is the tensor's principal value of largest size. A site's number counts its element's sites in the structure's order.", "Spin–orbit coupling is left out, which can move the gradients at and beside Pb. In our tests it moved some heavy elements' by next to nothing, and Bi's in Bi₂Se₃ by over half.", "We haven't compared a gradient at Pb1 and Pb2 with measurement, so the known error doesn't cover it."], "caution": "Some of these results are doubtful; see the notes after them.", "values": {"sites": {"Y": {"Vzz_1e21_V_per_m2": 0.48, "asymmetry": 0.32}, "Pb1": {"Vzz_1e21_V_per_m2": 47.3, "asymmetry": 0.62, "Vzz_axis": "along b"}, "Pb2": {"Vzz_1e21_V_per_m2": -32.7, "asymmetry": 0.04, "Vzz_axis": "along b"}}}, "structure": {"cell": {"a": 4.515, "b": 16.888, "c": 4.49}, "sites": [["Y", "4c", 0, 0.0971, 0.25], ["Pb", "4c", 0, 0.4343, 0.25], ["Pb", "4c", 0, 0.7484, 0.25]], "relaxed_in": "r²SCAN", "starting_structure": "a measured one from the Crystallography Open Database"}, "ground_state": {"method": "r²SCAN", "program": "dft", "energy_above_hull_meV_per_atom": 0, "magnetic_order": "none"}, "notes_on_the_results": {"notes": ["By Löwdin's projections, Pb1's p orbital along the axis of Vzz holds 0.74 electrons, and the two across it 1.01 each on average; Pb2's p orbital along the axis of Vzz holds 1.01 electrons, and the two across it 0.78 each on average. These counts move charge from anions to cations, so they compare only between sites with like neighbours, and to about 0.03 electron. In our tests such counts followed large changes of a gradient, but not always those of about 10%.", "At Y, a coarser mesh of k-points may change the gradient by up to a quarter, or by 0.04 × 10²¹ V/m² where it is small.", "The remaining notes are on the crystal's structure and ground state.", "Learned potentials relaxed some other structures of this formula and put them higher, and DFT didn't calculate them, so one may still be lower.", "Spin–orbit coupling takes the ground state's density of states at the Fermi level from 0.45 to 0.55 per eV per atom."]}, "run_times": {"this_property": ["r²SCAN single point with electric field gradients (6 atoms, 2,400 k-points): 11 s on 16 vCPUs (AMD EPYC).", "r²SCAN single point with electric field gradients (6 atoms, 1,050 k-points): 17 s on 4 vCPUs (AMD EPYC).", "r²SCAN single point (6 atoms, 512 k-points): 17 s on 4 vCPUs (AMD EPYC).", "Together these used 5.2 vCPU-minutes."]}}